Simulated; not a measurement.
{"formula": "La2MgAu3Zn4", "space_group": "P-4m2", "property": "Bader charges", "method": {"name": "r²SCAN, with Bader's analysis of the density", "program": "our DFT code", "known_error": "In our tests on over 100 crystals, our DFT code's and VASP's mean charges of an element differed by 0.01 e in the median, and by about 0.3 e at most, in perchlorates, where our DFT code's match a calculation with all the electrons."}, "notes": ["Sites are numbered by element in the order of the structure's list, and are given only where an element's atoms differ by 0.05 e or more.", "A Bader charge is not an oxidation state: in a salt it's usually smaller, and in an alloy it also counts how the atoms share the space.", "Our own script averages the atoms' charges, and gives any maximum of the density on a bond between two like atoms of a non-metal or metalloid to those atoms.", "Electrons between the atoms, as in an electride, count as an atom's unless the density has a maximum there.", "The values leave out spin–orbit coupling."], "structure": {"cell": {"a": 4.221, "c": 11.734}, "sites": [["La", "2g", 0, 0.5, 0.2598], ["Mg", "1a", 0, 0, 0], ["Au", "1b", 0.5, 0.5, 0], ["Au", "2g", 0, 0.5, 0.6354], ["Zn", "1c", 0.5, 0.5, 0.5], ["Zn", "1d", 0, 0, 0.5], ["Zn", "2g", 0, 0.5, 0.8575]], "relaxed_in": "r²SCAN", "starting_structure": "a calculated one from the Alexandria database"}, "values": {"mean_charges_e": {"La": 1.59, "Mg": 1.47, "Au": -1.34, "Zn": -0.15}, "charges_of_unlike_sites_e": {"Au1": -1.47, "Au2": -1.28, "Zn1": 0.23, "Zn2": 0.24, "Zn3": -0.54}, "mean_basin_volumes_Å3": {"La": 22.9, "Mg": 7.2, "Au": 27.8, "Zn": 18.2}}, "ground_state": {"method": "r²SCAN", "program": "our DFT code", "energy_above_hull_meV_per_atom": 45, "magnetic_order": "none"}, "run_times": {"this_property": ["Our DFT code, r²SCAN single point with Bader charges (10 atoms, 432 k-points): 46 s on 4 vCPUs (AMD EPYC)."]}}